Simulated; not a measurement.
{"formula": "CdSe", "space_group": "P6_3mc", "property": "the gap and the moments in a hybrid functional", "method": {"name": "a hybrid functional, starting from the crystal as relaxed in r²SCAN+rVV10", "program": "dft", "settings": {"hybrid": "B3LYP"}, "run_in": "B3LYP", "as_run": ["The DFT code calculated the crystal as relaxed in r²SCAN+rVV10, with no atom moved, in B3LYP, which has 20% exact exchange at every range, with parameters fitted to molecules."], "in_general": "Bands and any moments are made self-consistent in the hybrid from the ground state's magnetic order, with atoms held and without spin–orbit coupling. The less a crystal screens, the more exact exchange it needs. In our tests against 125 nonmagnetic solids' measured gaps, HSE06 was mostly nearer where PBE0 gave under 5 eV, which averaged 0.5 too wide. PBE0 was nearer above. Beyond 6.5 eV both fell short. The DFT code gives the levels and the moments, and our own scripts find the band edges among them."}, "notes": ["The DFT code calculated the crystal as relaxed in r²SCAN+rVV10, with no atom moved, in B3LYP, which has 20% exact exchange at every range, with parameters fitted to molecules."], "structure": {"cell": {"a": 4.317, "c": 7.041}, "sites": [["Cd", "2b", "1/3", "2/3", 0], ["Se", "2b", "1/3", "2/3", 0.3759]], "relaxed_in": "r²SCAN+rVV10", "starting_structure": "a measured one from the Crystallography Open Database"}, "values": {"band_gap_by_B3LYP_in_eV": 1.77}, "notes_on_the_results": {"notes": ["Band gap (B3LYP): 1.77 eV, direct, at Γ. r²SCAN+rVV10's own gap is 1.09 eV, and direct."]}, "run_times": {"this_calculation": ["B3LYP single point (4 atoms, 196 k-points): 14 s on 16 vCPUs (Intel Xeon)."]}}